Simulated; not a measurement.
{"formula": "BiMgCoO5", "space_group": "P2_1/c", "property": "magnetic ground state among collinear orders", "method": {"name": "r²SCAN+U (U = 2.3 eV on Co)", "program": "dft", "known_error": "On oxides and halides with a U in our tests, it told rightly whether a magnet has a net moment or is an antiferromagnet in 158 of 184, missed measured ordered moments by 0.3 μB on average, and gave an order to 10 of 11 that really have none. Its competing phases and elements may have used any of our builds. Put on one zero, their energies agreed within 0.13 meV per atom in nine of ten, but about one magnetic run in fifty ended in another state."}, "notes": ["The moments are spins alone, and a site's is that within a sphere whose radius is about 0.4 of its atom's shortest bond.", "A label such as O1 counts that element's sites, in the structure's order.", "The values with spin–orbit coupling rest on a further run, with no atom moved and the spins started along c. All the others leave it out.", "In our tests on oxides, the gap in r²SCAN with a U missed measured ones by 0.5 eV on average, and was about as often too wide as too narrow."], "caution": "Some of these results are doubtful; see the notes after them.", "values": {"magnetic_order": "antiferromagnetic", "kind_of_order_is_decided_in_this_method": false, "net_moment_μB_per_formula_unit": 0.0, "site_moments_μB": {"Co": [2.88, -2.88], "O1": [0.15, -0.15], "O2": [0.23, -0.23], "O4": [0.21, -0.21], "O5": [0.18, -0.18]}, "with_spin_orbit": {"sizes_of_spin_moments_μB": {"Co": 2.88, "O": {"from": 0.02, "to": 0.23}}}, "without_it_on_the_same_k_points": {"sizes_of_spin_moments_μB": {"Co": 2.88, "O": {"from": 0.02, "to": 0.23}}}, "list_of_orders": [{"order": "the ground state's order (spins opposed in none of the Co–Co pairs at 3.08 Å, none at 4.35 Å and all at 4.97 Å)", "energy_meV_per_magnetic_atom": -4.2}, {"order": "spins opposed in none of the Co–Co pairs at 3.08 Å, all at 4.35 Å and all at 4.97 Å", "energy_meV_per_magnetic_atom": -3.8}, {"order": "spins opposed in none of the Co–Co pairs at 3.08 Å, none at 4.35 Å and half at 4.97 Å", "energy_meV_per_magnetic_atom": -3.4}, {"order": "spins opposed in none of the Co–Co pairs at 3.08 Å, all at 4.35 Å and half at 4.97 Å", "energy_meV_per_magnetic_atom": -2.9}, {"order": "parallel spins", "energy_meV_per_magnetic_atom": 0}, {"order": "spins opposed in all of the Co–Co pairs at 3.08 Å, none at 4.35 Å and none at 4.97 Å", "energy_meV_per_magnetic_atom": 7.5}]}, "structure": {"cell": {"a": 5.273, "b": 10.361, "c": 8.253, "beta": 110.11}, "sites": [["Bi", "4e", 0.0328, 0.1061, 0.1564], ["Mg", "4e", 0.463, 0.0894, 0.8323], ["Co", "4e", 0.137, 0.6162, 0.948], ["O", "4e", 0.1844, 0.2084, 0.6865], ["O", "4e", 0.1574, 0.5534, 0.1629], ["O", "4e", 0.2428, 0.042, 0.9908], ["O", "4e", 0.3025, 0.5338, 0.8118], ["O", "4e", 0.2925, 0.718, 0.5022]], "relaxed_in": "r²SCAN+U (U = 2.3 eV on Co)", "starting_structure": "a calculated one from the Materials Project"}, "ground_state": {"method": "r²SCAN+U", "program": "dft", "energy_above_hull_meV_per_atom": 121}, "notes_on_the_results": {"notes": ["By their coarse meshes of k-points, the list's energies can be several meV off.", "Spins are parallel out to 4.35 Å, and opposed in all of the Co–Co pairs at 4.97 Å and in none at 5.27 Å. The spins form (010) layers 2.4 to 2.8 Å apart, two up and two down.", "This is the lowest state found from 14 collinear starts. The list's distances and energies, per Co, are from rougher runs with fewer k-points, on the structure relaxed from parallel spins. With the full k-points, and relaxed only where that promised a gain, this state lies 4.2 meV per Co below parallel spins. Relaxing this order promised next to no gain, so its structure is the one to which the parallel start relaxed. The list leaves out further states, from +0.5 up.", "The electrons with a U may settle in several states, and this is the lowest that a search found in this cell."]}}